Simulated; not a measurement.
{"material": "amorphous SiO₂/largely crystalline HfO₂ with an oxide layer of 75% La and 25% Zr", "family": "dipole layers between amorphous silica and largely crystalline hafnia", "design": {"dopant": "La", "codopant": "Zr", "share": 25}, "added_cations_1e14_per_cm2": {"La": 5.44, "Zr": 1.81}, "method": "Learned potentials made this structure. NEP89 quenched the two films, and PET-MAD relaxed them, and then, with every mass set to 25 u, melted the middle of the stack at 5000 K, held it at 3200 K for 4.5 ps, cooled it to 1400 K in 9 ps and then to 100 K, and relaxed it. r²SCAN at 500 eV (PAW, Γ point, dipole correction) then relaxed it for up to 12 steps, towards 0.12 eV/Å. Atoms tagged 0 stayed where the potentials put them, and those tagged 2 moved as one body. The undoped stacks' and crystalline oxides' values were calculated beforehand in the DFT code, with the same PAW files. A threshold shift is the vacuum step of a blank, which is the same stack with a layer of HfO₂, less this stack's.", "check_against_measurements": "This method missed its check: for six elements, differences between mean shifts were 0.32 V off, where 0.25 was allowed and predicting no change gives 0.44. That supports a large change's direction, and not its size. The other quantities are unchecked. No measured shift was compared for Zr.", "limits": "There is no silicon channel, gate metal or fixed charge, and the layer was put at the interface by hand. The potentials have no explicit long-range electrostatics. PET-MAD's energies favour large dipoles more than r²SCAN's do, so it probably exaggerates differences between layers. The slab's free faces can set its gap. The melt's height is fixed by an assumed volume for each oxide, which the added thickness mostly repeats.", "note": "This is one small glass. Its step scatters from glass to glass by 0.6 to 1.2 V, depending on the layer, so only the mean of many is a prediction. A state's shares are as the DFT code divides it among the atoms, and another division would give other shares.", "zero_of_the_shifts": "The blank only adds HfO₂ to HfO₂, which should shift nothing, yet its vacuum step lies 0.26 ± 0.05 V from that of the stack with no layer, for an unknown cause. So the zero of these shifts is unsure by about that much, and those from the blank were mostly more negative than the measured ones.", "threshold_shift_of_all_cells_V": {"mean": -0.582, "standard_error": 0.071, "cells": 128, "mean_from_the_stack_with_no_layer": -0.317}, "r2SCAN": {"vacuum_step_hafnia_less_silica_eV": -1.162, "slab_gap_eV": 4.328, "highest_filled_state_shares": {"O": 0.95, "Si": 0.0, "Hf": 0.05, "Zr": 0.0, "La": 0.0}, "lowest_empty_state_shares": {"O": 0.37, "Si": 0.0, "Hf": 0.47, "Zr": 0.0, "La": 0.15}, "threshold_shift_V": -0.629, "largest_force_left_eV_per_angstrom": 0.085, "dopants": {"La": {"effective_coordination_number": 5.56, "oxygen_bond_angstrom": 2.43, "share_of_its_oxygens_on_Si": 0.35, "share_of_its_oxygens_on_Hf": 0.61}, "Zr": {"effective_coordination_number": 5.06, "oxygen_bond_angstrom": 2.04, "share_of_its_oxygens_on_Si": 0.7, "share_of_its_oxygens_on_Hf": 0.2}}, "Si_O_Si_bridges": 40, "oxygens_on_one_Si": 16, "O_O_bonds": 0}, "structure_from_the_learned_potentials": {"cell_angstrom": [10.5, 10.5, 29.0], "elements": "O O Si O Si O Si O O O O Si O Si O O Si O O O O O O Si O O O O Si O O O Si Si Si O O Si O O Si O Si O O Si Si O O Si O Si Si O Si Si O O O O O O O O O O O Si O O Si Si Hf O O Hf O Hf Hf O O O O O O Hf O Hf O O O O O Hf Hf O Hf Hf O O Hf Hf O O Hf Hf Hf O O Hf O Hf O O O O O O Hf Hf O O O Hf O Hf O O O O O O O O O O O O Hf O O O Hf Hf O Zr La O O La La La La O O O O O O O Zr O O La O", "tags": "111000110001001010101111110011110111101001001100010100001011100110110101222222112212222211212222122111211211212111222212121211211121111121121121111111111111111111111", "positions_angstrom": [[6.722, 3.188, 10.518], [3.223, 6.4, 9.372], [0.392, 6.353, 10.621], [10.055, 2.446, 8.802], [4.059, 4.326, 5.852], [10.076, 6.903, 7.643], [3.164, 6.854, 10.918], [8.002, 3.234, 14.481], [9.13, 8.247, 5.765], [6.52, 6.773, 7.606], [8.006, 0.011, 5.697], [4.747, 9.19, 10.576], [5.602, 4.932, 5.786], [1.937, 6.441, 5.544], [0.926, 7.508, 9.6], [5.473, 0.71, 6.434], [8.483, 4.786, 18.305], [7.048, 4.171, 7.838], [8.605, 4.054, 16.831], [9.766, 10.467, 7.55], [8.93, 0.456, 10.05], [5.611, 8.06, 9.79], [5.165, 2.374, 8.712], [4.061, 1.257, 9.076], [5.201, 4.891, 9.357], [9.724, 6.988, 11.506], [3.003, 5.303, 5.006], [2.064, 6.485, 7.169], [8.926, 0.072, 11.632], [7.733, 5.816, 15.176], [2.785, 3.938, 9.762], [6.058, 4.403, 13.326], [3.913, 1.186, 6.278], [8.246, 7.619, 11.2], [6.152, 3.608, 9.099], [7.17, 6.704, 11.909], [1.731, 6.315, 11.616], [9.46, 9.825, 6.06], [8.115, 7.716, 9.572], [7.665, 1.368, 7.891], [1.809, 9.397, 5.801], [8.177, 9.118, 11.834], [6.841, 5.403, 6.783], [6.835, 9.361, 7.81], [10.409, 10.45, 12.217], [10.181, 3.354, 10.241], [6.793, 7.977, 8.665], [0.389, 10.054, 5.276], [3.007, 0.001, 5.569], [3.75, 2.269, 13.552], [3.948, 2.685, 5.559], [3.682, 4.936, 8.873], [1.074, 7.456, 8.004], [0.328, 6.162, 5.239], [9.141, 1.09, 8.566], [9.542, 6.713, 6.117], [0.935, 2.69, 11.037], [3.537, 4.511, 7.332], [4.697, 10.327, 9.423], [3.123, 3.237, 12.359], [0.068, 4.934, 9.914], [3.166, 1.264, 7.724], [1.465, 8.93, 7.364], [9.067, 3.409, 11.393], [4.289, 6.305, 11.868], [2.218, 7.992, 5.039], [5.337, 1.934, 13.359], [8.733, 4.5, 15.236], [8.254, 5.712, 6.003], [3.171, 1.477, 10.421], [6.946, 0.243, 6.94], [2.51, 2.864, 10.908], [9.92, 8.841, 23.557], [2.916, 2.344, 21.988], [8.165, 4.748, 23.984], [8.168, 0.934, 22.469], [9.914, 2.346, 21.985], [4.667, 0.934, 22.472], [7.485, 7.634, 16.075], [10.198, 4.787, 14.669], [2.916, 7.592, 21.972], [1.168, 9.986, 23.989], [9.926, 5.652, 18.457], [8.171, 9.99, 23.99], [9.918, 5.064, 22.169], [6.418, 8.843, 23.561], [6.416, 10.318, 22.18], [1.17, 6.179, 22.452], [1.135, 1.053, 20.36], [8.438, 3.597, 19.422], [4.664, 9.989, 23.994], [4.182, 9.043, 19.327], [9.923, 7.592, 21.969], [2.918, 3.597, 23.57], [6.417, 3.6, 23.565], [8.166, 2.304, 23.941], [1.595, 4.954, 18.255], [9.916, 3.598, 23.567], [9.919, 10.318, 22.173], [3.526, 3.191, 14.886], [6.452, 1.816, 19.718], [4.028, 7.017, 16.408], [4.669, 2.302, 23.945], [8.234, 6.628, 20.4], [9.976, 7.316, 19.752], [1.168, 0.933, 22.467], [9.895, 2.146, 19.791], [1.35, 8.03, 14.364], [1.168, 7.543, 23.927], [2.753, 2.167, 19.826], [1.168, 4.742, 23.985], [9.21, 10.01, 17.314], [1.502, 3.774, 16.726], [8.198, 1.066, 20.397], [6.418, 5.065, 22.164], [8.171, 7.55, 23.923], [6.413, 2.345, 21.985], [2.92, 5.062, 22.171], [2.885, 7.654, 19.798], [8.168, 6.183, 22.45], [3.214, 8.505, 10.857], [4.669, 4.746, 23.986], [0.474, 10.196, 16.295], [2.918, 8.84, 23.56], [0.96, 3.403, 19.411], [4.523, 10.224, 17.586], [1.164, 2.299, 23.942], [4.771, 6.419, 20.297], [3.328, 6.35, 18.325], [8.851, 8.861, 18.956], [6.42, 7.595, 21.971], [3.186, 8.904, 16.566], [3.356, 3.978, 19.103], [7.142, 5.74, 18.258], [5.102, 0.778, 15.978], [9.657, 1.297, 18.024], [4.671, 7.549, 23.923], [4.012, 6.474, 14.535], [5.087, 5.049, 18.723], [2.918, 10.317, 22.176], [1.256, 6.3, 20.32], [5.878, 3.19, 18.402], [4.668, 6.181, 22.45], [1.058, 8.234, 16.342], [5.144, 9.616, 12.054], [5.74, 6.307, 13.246], [6.309, 10.275, 13.959], [3.096, 1.114, 18.07], [6.397, 7.95, 14.443], [5.81, 3.189, 15.77], [1.822, 9.558, 12.805], [1.86, 1.669, 16.16], [1.841, 5.333, 14.305], [2.773, 0.976, 13.791], [9.537, 7.921, 16.526], [1.908, 6.353, 16.4], [7.753, 9.731, 15.998], [5.767, 7.987, 17.192], [4.936, 5.179, 16.747], [4.601, 1.369, 20.372], [7.345, 3.047, 12.395], [7.901, 1.033, 12.493], [1.19, 8.182, 18.624], [6.562, 8.257, 19.72], [6.281, 0.174, 18.584]]}, "structure_after_r2SCAN": {"cell_angstrom": [10.5, 10.5, 29.0], "elements": "O O Si O Si O Si O O O O Si O Si O O Si O O O O O O Si O O O O Si O O O Si Si Si O O Si O O Si O Si O O Si Si O O Si O Si Si O Si Si O O O O O O O O O O O Si O O Si Si Hf O O Hf O Hf Hf O O O O O O Hf O Hf O O O O O Hf Hf O Hf Hf O O Hf Hf O O Hf Hf Hf O O Hf O Hf O O O O O O Hf Hf O O O Hf O Hf O O O O O O O O O O O O Hf O O O Hf Hf O Zr La O O La La La La O O O O O O O Zr O O La O", "tags": "111000110001001010101111110011110111101001001100010100001011100110110101222222112212222211212222122111211211212111222212121211211121111121121121111111111111111111111", "positions_angstrom": [[6.833, 3.096, 10.447], [3.281, 6.377, 9.335], [0.495, 6.31, 10.592], [10.055, 2.446, 8.802], [4.059, 4.326, 5.852], [10.076, 6.903, 7.643], [3.257, 6.785, 10.893], [8.36, 3.306, 14.318], [9.13, 8.247, 5.765], [6.52, 6.773, 7.606], [8.006, 0.011, 5.697], [4.789, 9.147, 10.56], [5.602, 4.932, 5.786], [1.937, 6.441, 5.544], [0.98, 7.507, 9.596], [5.473, 0.71, 6.434], [9.346, 4.982, 17.903], [7.048, 4.171, 7.838], [9.453, 4.197, 16.477], [9.766, 10.467, 7.55], [8.96, 0.433, 10.029], [5.628, 8.011, 9.782], [5.184, 2.322, 8.709], [4.071, 1.219, 9.071], [5.23, 4.82, 9.38], [9.786, 6.909, 11.439], [3.003, 5.303, 5.006], [2.064, 6.485, 7.169], [9.137, 0.074, 11.596], [8.51, 5.969, 14.822], [2.818, 3.89, 9.727], [6.312, 4.427, 13.297], [3.913, 1.186, 6.278], [8.384, 7.658, 11.123], [6.185, 3.551, 9.082], [7.239, 6.821, 11.806], [1.83, 6.244, 11.569], [9.46, 9.825, 6.06], [8.167, 7.801, 9.516], [7.665, 1.368, 7.891], [1.809, 9.397, 5.801], [8.389, 9.122, 11.845], [6.841, 5.403, 6.783], [6.835, 9.361, 7.81], [10.643, 10.478, 12.075], [10.275, 3.366, 10.199], [6.793, 7.977, 8.665], [0.389, 10.054, 5.276], [3.007, 0.001, 5.569], [4.08, 2.3, 13.448], [3.948, 2.685, 5.559], [3.722, 4.902, 8.871], [1.074, 7.456, 8.004], [0.328, 6.162, 5.239], [9.141, 1.09, 8.566], [9.542, 6.713, 6.117], [1.002, 2.695, 11.039], [3.537, 4.511, 7.332], [4.686, 10.277, 9.405], [3.302, 3.233, 12.303], [0.195, 4.92, 9.828], [3.166, 1.264, 7.724], [1.465, 8.93, 7.364], [9.151, 3.478, 11.32], [4.4, 6.162, 11.773], [2.218, 7.992, 5.039], [5.626, 1.913, 13.113], [9.308, 4.534, 14.867], [8.254, 5.712, 6.003], [3.198, 1.434, 10.429], [6.946, 0.243, 6.94], [2.577, 2.849, 10.905], [10.754, 9.09, 23.198], [3.75, 2.593, 21.629], [8.999, 4.997, 23.625], [9.003, 1.182, 22.11], [10.749, 2.595, 21.626], [5.501, 1.182, 22.113], [8.087, 7.534, 16.005], [10.715, 4.569, 14.127], [3.751, 7.84, 21.613], [2.002, 10.234, 23.63], [10.758, 5.839, 18.156], [9.005, 10.239, 23.631], [10.753, 5.313, 21.81], [7.253, 9.091, 23.202], [7.251, 10.567, 21.821], [2.004, 6.428, 22.093], [1.974, 1.294, 20.006], [9.238, 3.807, 19.04], [5.499, 10.238, 23.636], [4.922, 9.401, 19.13], [10.757, 7.841, 21.61], [3.753, 3.846, 23.211], [7.252, 3.849, 23.206], [9.0, 2.553, 23.582], [2.378, 5.248, 17.955], [10.751, 3.847, 23.208], [10.754, 10.567, 21.814], [3.994, 3.248, 14.765], [7.293, 2.137, 19.365], [4.756, 7.33, 16.052], [5.504, 2.551, 23.586], [9.02, 6.844, 20.034], [10.734, 7.569, 19.403], [2.002, 1.182, 22.108], [10.722, 2.338, 19.433], [1.732, 8.081, 14.201], [2.002, 7.792, 23.569], [3.576, 2.47, 19.488], [2.003, 4.991, 23.626], [9.735, 10.167, 16.996], [2.074, 4.093, 16.415], [9.018, 1.319, 20.043], [7.252, 5.314, 21.805], [9.005, 7.798, 23.564], [7.248, 2.593, 21.626], [3.754, 5.311, 21.812], [3.663, 7.936, 19.472], [9.003, 6.431, 22.091], [3.291, 8.438, 10.869], [5.504, 4.995, 23.627], [0.944, 10.304, 15.889], [3.752, 9.089, 23.201], [1.784, 3.591, 19.038], [5.192, 10.478, 17.367], [1.998, 2.548, 23.583], [5.595, 6.694, 19.96], [4.125, 6.671, 17.998], [9.601, 9.191, 18.752], [7.254, 7.844, 21.612], [3.909, 9.184, 16.3], [4.174, 4.282, 18.732], [8.071, 6.035, 17.722], [5.881, 0.875, 15.722], [10.505, 1.464, 17.648], [5.506, 7.797, 23.564], [4.244, 6.681, 14.275], [5.868, 5.416, 18.341], [3.752, 10.565, 21.817], [2.061, 6.546, 19.963], [6.673, 3.546, 18.097], [5.503, 6.43, 22.092], [1.638, 8.391, 16.159], [5.23, 9.573, 12.026], [5.897, 6.303, 13.131], [6.624, 10.176, 13.839], [3.84, 1.431, 17.722], [6.484, 7.789, 14.644], [6.266, 3.269, 15.594], [2.097, 9.697, 12.747], [2.129, 1.878, 16.085], [2.312, 5.35, 14.201], [3.104, 1.043, 13.799], [10.167, 8.033, 16.518], [2.547, 6.591, 16.255], [8.318, 9.61, 15.692], [6.458, 8.084, 17.217], [5.682, 5.471, 16.36], [5.443, 1.666, 20.003], [7.487, 3.004, 12.315], [8.167, 1.028, 12.507], [1.954, 8.5, 18.372], [7.327, 8.641, 19.458], [7.109, 0.494, 18.213]]}, "run_times": ["melt and quench of 2 cells with the learned potential PET-MAD, 64 runs (165 atoms): 2,070 to 5,464 s each on 4 vCPUs (AMD EPYC, Intel Xeon).", "r²SCAN relaxation, 128 runs (165 atoms): 116 to 907 s each on 16 vCPUs (AMD EPYC, Intel Xeon).", "HSE06 single point, 4 runs (165 atoms): 551 to 879 s each on 16 vCPUs (AMD EPYC, Intel Xeon)."]}